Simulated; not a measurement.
{"formula": "Cs2HBO2", "space_group": "Cmc2_1", "property": "relaxed structure and formation energy", "method": {"name": "r²SCAN", "program": "dft", "known_error": "On oxides and halides in our tests, it missed measured formation enthalpies by 0.07 eV per atom and volumes by 1% on average. Its competing phases and elements may have used any of our builds. Put on one zero, their energies agreed within 0.13 meV per atom in nine of ten, but about one magnetic run in fifty ended in another state."}, "notes": ["A learned potential took the relaxation's first steps, and DFT finished it. No distortion of lower symmetry was looked for, except any that an order of spins or orbitals brings, so the crystal may be unstable against one.", "The hull is built from a list of measured and predicted phases of these elements, in the same method. Most of those were relaxed by a learned potential and then loosely by DFT, which in a few left the potential's cell as it was.", "The formation energy is relative to bcc Cs, H₂ molecules, α-rhombohedral B and O₂ molecules.", "Our list of phases has no other structure of this formula, so none was compared.", "The gap in r²SCAN is typically 20 to 30% too narrow, by our tests."], "structure": {"cell": {"a": 12.284, "b": 6.324, "c": 6.243}, "sites": [["Cs", "8b", 0.1513, 0.2487, 0], ["H", "4a", 0, 0.4215, 0.3312], ["B", "4a", 0, 0.274, 0.4728], ["O", "8b", 0.1004, 0.2113, 0.5307]], "relaxed_in": "r²SCAN", "before_relaxation": {"source": "a calculated one from the Alexandria database", "space_group": "Cmc2_1", "cell": {"a": 12.323, "b": 6.47, "c": 6.387}, "sites": [["Cs", "8b", 0.1507, 0.2444, 0], ["H", "4a", 0, 0.4153, 0.3382], ["B", "4a", 0, 0.2714, 0.4785], ["O", "8b", 0.1009, 0.2098, 0.536]]}}, "values": {"formation_energy_eV_per_atom": -1.674, "energy_above_hull_meV_per_atom": 42, "cohesive_energy_eV_per_atom": 4.27, "band_gap_eV": 4.23, "gap_is_direct": false, "least_direct_gap_eV": 4.31, "density_g_per_cm3": 4.24, "volume_Å3_per_atom": 20.21, "magnetic_order": "none", "dimensions_of_bonding": 3, "is_polar": true, "nearest_neighbours_Å": {"H–B": 1.29, "B–O": 1.34, "Cs–O": 2.98}, "neighbours": {"Cs": "5 O at 2.98 to 3.48 Å and 2 H at 2.99 Å", "H": "1 B at 1.29 Å and 4 Cs at 2.99 Å", "B": "1 H at 1.29 Å and 2 O at 1.34 Å (O–B–O 133°)", "O": "1 B at 1.34 Å and 5 Cs at 2.98 to 3.48 Å"}, "shortest_distances_of_other_pairs_Å": {"Cs–B": 3.49, "Cs–Cs": 3.72}, "lowest_mixture_of_other_formulas": [{"formula": "Cs3BO3", "space_group": "Cmcm", "share_of_atoms": 0.583, "formation_energy_eV_per_atom": -2.049, "structure_is_from": "our own calculations"}, {"formula": "CsBH4", "space_group": "P4_2/nmc", "share_of_atoms": 0.25, "formation_energy_eV_per_atom": -0.461, "structure_is_by_analogy": true}, {"formula": "CsBO2", "space_group": "R-3c", "share_of_atoms": 0.167, "formation_energy_eV_per_atom": -2.429, "structure_is_from": "the Materials Project"}], "energy_above_that_mixture_meV_per_atom": 42}, "notes_on_the_results": {"notes": ["No moments survive from a start with parallel spins.", "The band gap is indirect, from the zone-boundary point k = (0.5, 0.5, 0) to a point near k = (1, 0.13, 0). The least direct gap lies at a point near k = (1, 0.13, 0). Here k is in the reciprocal axes of the conventional cell."]}, "run_times": {"relaxation_and_ground_state": ["The learned potential PET-MAD, first guess at the structure, which DFT may not use (12 atoms): 13 s on 4 vCPUs (AMD EPYC).", "r²SCAN single point, 2 runs (12 atoms): 17 s (36 k-points, spin-polarised) and 23 s (144 k-points) on 4 vCPUs (Intel Xeon).", "r²SCAN relaxation (12 atoms, 36 k-points, 5 steps): 17 s on 4 vCPUs (Intel Xeon).", "r²SCAN single point with band energies, 2 runs (12 atoms, 36 k-points): 22 s (bands at 27 k-points) and 26 s (bands at 65 k-points) on 4 vCPUs (Intel Xeon).", "Together these used 7.9 vCPU-minutes."]}}